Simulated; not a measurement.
{"formula": "SbTe", "space_group": "Imm2", "property": "Mössbauer parameters", "of": {"nucleus": "121Sb"}, "method": {"name": "r²SCAN+rVV10", "program": "dft", "known_error": "In our tests its isomer shifts missed 16 measured ones by 0.5 mm/s on average, and its quadrupole couplings missed 83 measured ones of various elements, three of them Sb's, by 10% in the median."}, "notes": ["The parameters are for atoms at rest. Velocities are for the γ ray of 37.13 keV. The coupling is eQVzz, for the ground level's tabulated quadrupole moment Q of −543 mb (Stone, IAEA, INDC(NDS)-0833, 2021).", "The isomer shift is against InSb, from the density at the nucleus by a straight line that is fitted to the measured shifts of 16 sites. In our tests that line put InSb itself at +0.47 mm/s, and not at zero. How well it ranks similar crystals hasn't been tested.", "Spin–orbit coupling is left out, which can move the gradients at and beside Sb and Te. In our tests it moved some heavy elements' by next to nothing, and Bi's in Bi₂Se₃ by over half."], "caution": "The crystal's structure or ground state is in some doubt; see the notes after the results.", "values": {"sites": {"Sb": {"isomer_shift_mm_per_s": -4.07, "quadrupole_coupling_mm_per_s": 6.26, "Vzz_1e21_V_per_m2": -14.3, "asymmetry": 0.11, "Vzz_axis": "at 89° to its shortest bond (to Te)"}}}, "structure": {"cell": {"a": 4.187, "b": 15.042, "c": 4.277}, "sites": [["Sb", "4d", 0, 0.0975, 0], ["Te", "4d", 0, 0.3601, 0.0517]], "relaxed_in": "r²SCAN+rVV10", "starting_structure": "a calculated one from the Alexandria database"}, "ground_state": {"method": "r²SCAN+rVV10", "program": "dft", "energy_above_hull_meV_per_atom": 72, "magnetic_order": "none"}, "notes_on_the_results": {"notes": ["By Löwdin's projections, Sb's valence shell holds 1.84 s and 2.97 p electrons, of which the p orbital along the axis of Vzz holds 1.08 electrons, and the two across it 0.94 each on average. These counts move charge from anions to cations, so they compare only between sites with like neighbours, and to about 0.03 electron. In our tests an imbalance of under 0.2 electron followed the gradient poorly. In a few test crystals an s electron was worth about −19 mm/s of shift, and a p electron +1.", "The remaining notes are on the crystal's structure and ground state.", "Another structure of this formula, one from the Materials Project in space group P-3m1, lies 69 meV per atom below the crystal.", "The ground state's bands, in r²SCAN+rVV10, touch or overlap only slightly, and that functional can close a real gap."]}, "run_times": {"this_property": ["r²SCAN+rVV10 single point with electric field gradients (4 atoms, 288 k-points): 16 s on 4 vCPUs (AMD EPYC).", "r²SCAN+rVV10 single point (4 atoms, 288 k-points): 20 s on 4 vCPUs (AMD EPYC).", "Together these used 2.4 vCPU-minutes."]}}